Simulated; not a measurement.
{"formula": "LaEu2SnN", "space_group": "P4/mmm", "property": "relaxed structure and formation energy", "method": {"name": "r²SCAN+rVV10", "program": "our DFT code"}, "notes": ["A learned potential took the relaxation's first steps, and DFT finished it. No distortion of lower symmetry was looked for, except any that an order of spins or orbitals brings, so the crystal may be unstable against one.", "The hull is built from a list of measured and predicted phases of these elements, in the same method. Most of those were relaxed by a learned potential and then loosely by DFT, which in a few left the potential's cell as it was.", "The states at the Fermi level are averaged over about 0.1 eV.", "Our list of phases has no other structure of this formula, so none was compared.", "r²SCAN can make the volume of a compound of divalent Eu 5% too small. It also binds trivalent Eu too weakly, by about 0.6 eV for each Eu atom beyond its usual error, in our test against measurement."], "caution": "Some of these results are doubtful; see the notes after them.", "values": {"formation_energy_eV_per_atom": -1.163, "energy_above_hull_meV_per_atom": 0, "cohesive_energy_eV_per_atom": 4.62, "band_gap_eV": 0.0, "states_at_fermi_level_per_eV_per_atom": 0.62, "unenhanced_sommerfeld_coefficient_mJ_per_K2_per_mol_of_atoms": 1.47, "density_g_per_cm3": 7.46, "volume_Å3_per_atom": 25.62, "magnetic_order": "ferromagnetic", "kind_of_order_is_decided_in_this_method": true, "net_moment_μB_per_formula_unit": 13.99, "formation_energy_with_spin_orbit_eV_per_atom": -1.174, "band_gap_with_spin_orbit_eV": 0.0, "states_at_fermi_level_with_spin_orbit_per_eV_per_atom": null, "dimensions_of_bonding": 3, "is_polar": false, "nearest_neighbours_Å": {"Eu–N": 2.52, "La–N": 2.53, "La–Sn": 3.56}, "neighbours": {"La": "2 N at 2.53 Å (180° apart), 4 Sn at 3.56 Å and 8 Eu at 3.57 Å", "Eu": "2 N at 2.52 Å (180° apart), 4 Eu at 3.56 Å, 4 La at 3.57 Å and 4 Sn at 3.57 Å", "Sn": "4 La at 3.56 Å and 8 Eu at 3.57 Å [cuboctahedron]", "N": "4 Eu at 2.52 Å and 2 La at 2.53 Å [NEu₄La₂ octahedron]"}, "lowest_mixture_of_other_formulas": [{"formula": "Eu3SnN", "space_group": "Pm-3m", "share_of_atoms": 0.5, "formation_energy_eV_per_atom": -1.079, "structure_is_by_analogy": true}, {"formula": "La2EuSnN", "space_group": "P4/mmm", "share_of_atoms": 0.5, "formation_energy_eV_per_atom": -1.18, "structure_is_by_analogy": true}], "energy_above_that_mixture_meV_per_atom": -34}, "structure": {"cell": {"a": 5.033, "c": 5.057}, "sites": [["La", "1a", 0, 0, 0], ["Eu", "2e", 0, 0.5, 0.5], ["Sn", "1c", 0.5, 0.5, 0], ["N", "1b", 0, 0, 0.5]], "relaxed_in": "r²SCAN+rVV10", "before_relaxation": {"source": "a guess, made by putting other elements into another crystal's structure, and relaxing or resizing it with learned potentials", "space_group": "P4/mmm", "cell": {"a": 5.048, "c": 5.075}, "sites": [["La", "1a", 0, 0, 0], ["Eu", "2e", 0, 0.5, 0.5], ["Sn", "1c", 0.5, 0.5, 0], ["N", "1b", 0, 0, 0.5]]}}, "notes_on_the_results": {"notes": ["The values with spin–orbit coupling rest on a further run, with no atom moved and the spins started along c. All the others leave it out. In our tests on six compounds, our DFT code and VASP differed by 0.01 eV per atom on average in the coupling's effect on the formation energy. The states vary steeply with energy near the Fermi level, so their average can be far from the density at that level itself.", "The formation energy is relative to double hcp La, distorted bcc Eu (antiferromagnetic in r²SCAN+rVV10), grey Sn and N₂ molecules.", "The relaxed crystal is itself among the listed phases, one built by analogy with a form of Ca₂LaSnN.", "It has no gap, as the valence and conduction bands overlap, by at least 0.25 eV. r²SCAN puts europium's filled 4f states too high, which often closes a gap, and then makes its magnetic order unreliable. In that functional the crystal's electrons nearly fill whole bands, so the real one may well be a semiconductor.", "r²SCAN+rVV10 can choose the wrong magnetic order in a metal."], "on_the_method": {"known_error": "On compounds with a large volume per atom in our tests, it missed measured formation enthalpies by 0.06 eV per atom and volumes by 1.7% on average. Its competing phases and elements may have used any of our builds. Put on one zero, their energies agreed within 0.13 meV per atom in nine of ten, but about one magnetic run in fifty ended in another state."}}, "run_times": {"relaxation_and_ground_state": ["The learned potential PET-OMat, first guess at the structure, which DFT may not use (5 atoms): 7 s on 4 vCPUs (AMD EPYC).", "Our DFT code, r²SCAN+rVV10 single point, 9 runs (spin-polarised): from 18 s (5 atoms, 320 k-points, light settings) to 52 s (5 atoms, 768 k-points) on 4 vCPUs (Intel Xeon), summing to 4.5 min.", "Our DFT code, r²SCAN+rVV10 single point, 6 runs (spin-polarised): from 10 s (10 atoms, 160 k-points, light settings) to 25 s (20 atoms, 80 k-points, light settings) on 16 vCPUs (Intel Xeon), summing to 91 s.", "Our DFT code, r²SCAN+rVV10 relaxation (5 atoms, 288 k-points, spin-polarised, 5 steps): 12 s on 16 vCPUs (Intel Xeon).", "Our DFT code, r²SCAN+rVV10 single point with band energies (5 atoms, 768 k-points, bands at 168 k-points, spin-polarised): 23 s on 16 vCPUs (Intel Xeon).", "Our DFT code, r²SCAN+rVV10 single point with density of states (5 atoms, 128 k-points, 1,024-point k-mesh for the density of states, spin-polarised): 37 s on 4 vCPUs (Intel Xeon).", "Our DFT code, r²SCAN+rVV10+SOC single point with density of states (5 atoms, 128 k-points, 1,024-point k-mesh for the density of states): 20 s on 16 vCPUs (Intel Xeon).", "Together these used 60 vCPU-minutes."]}}